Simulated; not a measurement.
{"formula": "C6H10O", "space_group": "P2_12_12_1", "property": "spin–orbit splittings at the band edges", "method": {"name": "r²SCAN with spin–orbit coupling", "program": "dft", "known_error": "In our tests on 11 semiconductors with no atom heavier than tellurium, r²SCAN's split-off energies were typically 5% under the measured ones (in Carrier and Wei, arXiv:cond-mat/0403409), while its gaps are usually too narrow, and its spin splittings have had only one test against measurement (Sakano et al., arXiv:1205.3005)."}, "notes": ["The bands, and so the gap, were made self-consistent with spin–orbit coupling, with no atom moved.", "Coordinates of k are in the reciprocal axes of the conventional cell.", "The remaining notes are on the crystal's structure and ground state.", "In a crystal of molecules, the gap in r²SCAN+rVV10 was typically 35 to 45% narrower than by G₀W₀ in our tests."], "values": {"r²SCAN_gap_without_the_coupling_eV": 4.08, "r²SCAN_gap_with_the_coupling_eV": 4.08, "valence_top_at": "zone-boundary point k = (0, 0.5, 0)", "conduction_bottom_at": "near k = (0.33, 0, 0)", "valence_spin_splitting_meV": 0, "conduction_spin_splitting_meV": 1}, "structure": {"cell": {"a": 5.166, "b": 6.993, "c": 14.673}, "sites": [["C", "4a", -0.032, 0.1717, 0.4091], ["C", "4a", 0.0591, 0.3141, 0.1106], ["C", "4a", 0.1006, 0.4845, 0.0465], ["C", "4a", 0.2381, 0.9981, 0.7973], ["C", "4a", 0.2126, 0.8164, 0.349], ["C", "4a", 0.2212, 0.177, 0.3586], ["H", "4a", 0.0952, 0.1797, 0.0747], ["H", "4a", 0.0415, -0.0048, 0.7696], ["H", "4a", 0.0295, 0.9717, 0.5123], ["H", "4a", 0.1266, 0.8196, 0.9107], ["H", "4a", 0.1449, 0.1994, 0.9039], ["H", "4a", 0.2015, 0.3204, 0.1659], ["H", "4a", 0.1328, 0.0084, 0.2383], ["H", "4a", 0.2983, 0.4927, 0.0203], ["H", "4a", 0.239, 0.6941, 0.3034], ["H", "4a", 0.266, 0.6884, 0.8211], ["O", "4a", 0.1714, 0.8121, 0.0849]], "relaxed_in": "r²SCAN+rVV10", "starting_structure": "a measured one from the Crystallography Open Database"}, "ground_state": {"method": "r²SCAN+rVV10", "program": "dft", "energy_above_hull_meV_per_atom": 100, "magnetic_order": "none"}, "notes_on_the_results": {"notes": ["Without the coupling, neither edge is a threefold level that lies clear of the other bands, so no split-off energy is given.", "Spins at the valence edge: the band's two branches lie within 1 meV of each other. At the zone-boundary point k = (0, 0.5, 0) the level is fourfold, or nearly, so no one linear coefficient describes it.", "Spins at the conduction edge: the band's two branches lie within 1 meV of each other. The edge is a valley away from the k-points at which time reversal makes them meet, so it has no linear coefficient.", "The remaining notes are on the crystal's structure and ground state.", "Its volume ends 8% smaller than in the measured structure from which it began. The calculation leaves out thermal and zero-point expansion."]}, "run_times": {"this_property": ["r²SCAN single point, 2 runs (68 atoms): 6 s (24 k-points) and 18 s (72 k-points) on 16 vCPUs (AMD EPYC).", "r²SCAN single point with band energies, 3 runs (68 atoms, 24 k-points): from 8 s (bands at 8 k-points) to 24 s (bands at 44 k-points) on 16 vCPUs (AMD EPYC), summing to 54 s.", "r²SCAN+SOC single point with band energies (68 atoms, 24 k-points, with a search for the band edges over many further k-points): 2.4 min on 16 vCPUs (AMD EPYC).", "Together these used 59 vCPU-minutes."]}}